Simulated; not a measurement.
{"formula": "Na2NiSnF8", "space_group": "Cmmm", "property": "refractive index and optical absorption", "method": {"name": "r²SCAN+U by independent particles, moved to HSE06's gap, without excitons, local fields, phonons or spin–orbit coupling", "program": "dft", "known_error": "We have no test on magnets, and in our tests on 54 other crystals with direct gaps over 1.2 eV, it missed the refractive index measured below the gap by 3% on average."}, "notes": ["In a magnet one shift for all transitions is crude, and those within an ion's own shell, which colour many such crystals, are missing.", "The onsets share the error of HSE06's gap. In our tests on 44 magnetic insulators of 3d metals, HSE06 missed the measured gap, mostly an edge of absorption, by 0.7 eV on average, and was usually too wide.", "The remaining notes are on the crystal's structure and ground state.", "In our tests on five chlorides and bromides, the gap in r²SCAN with a U was up to 1.5 eV too narrow. We have tested no fluoride, whose gap may be several eV too narrow.", "r²SCAN+U can choose the wrong magnetic order, or give one to a crystal that really has none."], "caution": "The crystal's structure or ground state is in some doubt; see the notes after the results.", "values": {"refractive_index_at_long_wavelengths": 1.43, "electronic_permittivity": 2.03, "refractive_index_at_589_nm": 1.44, "refractive_index_at_589_nm_by_polarisation": {"along a": 1.44, "along b": 1.41, "along c": 1.45}, "birefringence_at_long_wavelengths": 0.035, "birefringence_at_589_nm": 0.037, "abbe_number": 71, "onset_of_direct_absorption_at_1_per_μm_eV": 5.7, "onset_above_band_gap_eV": 0.73, "onset_of_direct_absorption_at_10_per_μm_eV": 8.12, "direct_absorption_at_589_nm_per_μm": 0, "efficiency_of_an_ideal_solar_cell_0.5_μm_thick_by_direct_absorption_percent": 0.0}, "structure": {"cell": {"a": 6.903, "b": 7.251, "c": 6.454}, "sites": [["Na", "4k", 0, 0, 0.2358], ["Ni", "2b", 0.5, 0, 0], ["Sn", "2c", 0.5, 0, 0.5], ["F", "4g", 0.2269, 0, 0], ["F", "4h", 0.2165, 0, 0.5], ["F", "8n", 0, 0.3203, 0.2665]], "relaxed_in": "r²SCAN+U (U = 2.4 eV on Ni)", "starting_structure": "a calculated one from the Alexandria database"}, "ground_state": {"method": "r²SCAN+U", "program": "dft", "energy_above_hull_meV_per_atom": 75, "magnetic_order": "antiferromagnetic", "kind_of_order_is_decided_in_this_method": false}, "notes_on_the_results": {"notes": ["Every transition is moved up by 1.06 eV, which makes the least direct gap 5.00 eV, as in HSE06. The band gap in HSE06 is 4.97 eV, and without phonons nothing is absorbed between the two.", "The transition across r²SCAN+U's least direct gap is forbidden or nearly so: its Kane energy 2|p|²/m is under 0.01 eV. The first transition at that point whose mean Kane energy is 1 eV or more lies 2.72 eV higher.", "Direct absorption that is under 1 per μm, but can still matter in a thick piece, begins at the least direct gap of 5.00 eV.", "Some polarisation reaches 1 per μm at 5.58 eV, and at 6.55 eV all of them do, a spread of 0.98 eV. By axis, it is first reached at 6.55 eV along a, 6.09 eV along b and 5.58 eV along c.", "Up to 12 eV, the mean ε₂, smoothed by 0.1 eV, has peaks of 1.1 at 8.5 eV, 0.95 at 9.1 eV and 1.3 at 11.0 eV.", "The remaining notes are on the crystal's structure and ground state.", "The magnetic order is undecided, since the lowest states are too close to rank with confidence.", "The gap depends on the order: in r²SCAN+U and on the same k-points, another state, with a net moment of 2.0 μB per formula unit, has a gap that is 0.11 eV narrower."]}, "run_times": {"this_property": ["HSE06 single point (24 atoms, 16 k-points, spin-polarised): 61 s on 16 vCPUs (Intel Xeon).", "r²SCAN+U single point with independent-particle optics (24 atoms, 128 k-points, 187 bands, k·p interpolation between the k-points, spin-polarised): 83 s on 16 vCPUs (Intel Xeon).", "r²SCAN+U single point with independent-particle optics (24 atoms, 128 k-points, 1 k-point for the optics, 51 empty bands, spin-polarised): 54 s on 16 vCPUs (Intel Xeon).", "Together these used 53 vCPU-minutes."]}}